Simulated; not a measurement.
{"step": "Al(C2H5)(Cp)* → Al(Cp)* + C2H5*", "abbreviations": {"Cp": "cyclopentadienyl, C5H5"}, "face": "Al₃Ta(110)", "about": "Part of a network of reactions for the thermal atomic layer deposition of Al3Ta on itself. The slab was cut from the crystal at rev-vdW-DF2's lattice (a = 3.846, c = 8.550 Å), and is 8.1 Å thick, with its lowest 57% of atoms held and Al outermost. In rev-vdW-DF2 it had the lowest surface energy of 23 endings of 9 low-index faces that aren't polar, each in its smallest cell, at chemical potentials midway between those of the film's equilibria with its two neighbouring solids. In rev-vdW-DF2's tests of this slab with Cl, CO and an adatom, a finer k-mesh than the energies' moved an energy of adsorption by up to 0.01 eV (0.7%), a wider cell (where the site was the same) by 0.01 eV (0.6%), and more held layers by 0.04 eV (2.3%), where the percentages are of those energies' mean size.", "method": "Plane-wave PAW DFT in our DFT code. rev-vdW-DF2 made the structures and vibrations, from starts that learned potentials proposed, and r²SCAN+rVV10, optB88-vdW and RPBE are single points on those structures. optB88-vdW is close kin to rev-vdW-DF2, so their agreement shows little, and RPBE has no dispersion, so it binds large fragments too weakly. A star marks what is adsorbed. Each fragment is alone in its cell on a clean face, where a film that grows is crowded and rough. Energies are electronic, with no zero-point energy unless they say so. The slab is Al66Ta18, with its lowest 48 atoms held, in a cell of 1.40 nm² by 25 Å, with a dipole correction. Its k-mesh is 2×2 shifted for structures and 3×3 for energies, which are extrapolated from a Gaussian smearing of 0.2 eV. Each energy had a search for lower electronic states. rev-vdW-DF2's also tested for a magnet, and the other methods have spin only where it found one. Wavenumbers are with the slab held still, so by the reduced mass the stretch of a bond to one of its atoms is too low, by up to about half where that atom is much the lighter. Reactants and products are each at their lowest found, and apart, from runs that aren't among those timed here. Atoms count as bonded within 1.22 times the sum of their covalent radii plus 0.1 Å, and hollows of different stacking aren't told apart.", "search": "The learned potential PET-MAD began 18 scans and 40 guesses with the bonds half made, and refined the lowest, which it also tried at 24 other places. Another learned potential climbed from 32 copies of the lowest tops. DFT tried 3 of the lowest paths, and a lower one may exist. Moves between sites and conformers are taken to be faster than the step. One calculator jumped between all these structures, which is the likely cause of any warning on its trajectory's energy.", "known_errors": ["Against 15 barriers of small molecules on Ru, Rh, Ir and NiAl, derived from measurements (three are those of functionals that match molecular beams, one of them RPBE), the mean absolute error was 0.41 eV (46% of the mean size) in rev-vdW-DF2, 0.50 (55%) in r²SCAN+rVV10, 0.35 (39%) in optB88-vdW and 0.16 (18%) in RPBE. On average rev-vdW-DF2 put the 7 from the gas 0.56 eV (77%) too low, the 5 splittings on the surface 0.29 eV (31%) too low and the 3 recombinations 0.28 eV (22%) too high. In rev-vdW-DF2, 29 differences between them of over 0.2 eV (0.87 on average) were 58% off, and 86% had the right sign. So rev-vdW-DF2 missed our pass mark (0.2 eV and 25%, with differences under 50% off and 85% right in sign). RPBE met it. Trends between faces are barely tested. No measured case had a halogen, a precursor or a large ligand, or was on Mo or a silicide.", "In all 26 whole reactions that were checked against tabulated enthalpies (of metal halides, carbonyls and RuO₄), all four methods put the way from the gaseous precursor to the film too far uphill, by a mean 1.6 to 1.9 eV a molecule (47% to 57% of the mean size). Their spread doesn't show this error, and how it's shared among the steps is unknown.", "A random 162 steps were searched again on PET-MAD alone, about three times as hard and from another seed. In rev-vdW-DF2 its top was over 0.1 eV lower (about 14% of a typical barrier) in 24, and that much higher in 11. Only 10 of the lower ones were converged saddles that lead to the products, and those were at most 0.5 eV lower.", "As a test of the program alone, VASP made r²SCAN+rVV10 single points on the same structures for 1099 steps of smaller fragments without spin. Its barriers differed from our DFT code's by a mean 0.004 eV (0.6% of their mean size), and by at most 0.03."], "outcome": "In DFT a rough band between a minimum of the reactants and one of the products showed no saddle above both, so the top is the highest minimum on it.", "top_above_the_reactants_eV": {"rev-vdW-DF2": 0.2, "r²SCAN+rVV10": 0.18, "optB88-vdW": 0.18, "RPBE": 0.1, "range": "0.10 eV, 61% of their mean size (0.02 eV without RPBE)"}, "reaction_energy_eV": {"rev-vdW-DF2": 0.13, "r²SCAN+rVV10": 0.26, "optB88-vdW": 0.1, "RPBE": 0.01, "range": "0.25 eV, 200% of their mean size (0.16 eV without RPBE)", "signs": "too near zero to tell"}, "rates": {"about": "By transition-state theory, at kT/h over the highest in free energy of the top and the two sides, with no tunnelling, diffusion or count of equivalent paths. Where two fragments meet, a constant is per site, and is to be multiplied by both coverages. The adsorbate's atoms vibrate harmonically on a rigid slab, with imaginary modes and those under 50 cm⁻¹ raised to that, which understates the entropy of what is loosely bound.", "°C": [200, 300, 400], "forward": {"rev-vdW-DF2_zero_point_change_to_the_top_eV": 0.03, "rev-vdW-DF2_prefactor_over_the_top_at_300_°C_per_s": "8.3e+12", "log10_rate_constant_per_s": {"rev-vdW-DF2": [10.4, 10.9, 11.2], "r²SCAN+rVV10": [10.6, 11.0, 11.4], "optB88-vdW": [10.6, 11.0, 11.4], "RPBE": [11.4, 11.8, 12.0], "range": [1.0, 0.9, 0.8], "range_without_RPBE": [0.2, 0.1, 0.2]}}, "backward": {"rev-vdW-DF2_zero_point_change_to_the_top_eV": 0.04, "rev-vdW-DF2_prefactor_over_the_top_at_300_°C_per_s": "4.2e+12", "log10_rate_constant_per_s": {"rev-vdW-DF2": [11.4, 11.7, 11.9], "r²SCAN+rVV10": [13.0, 13.0, 13.0], "optB88-vdW": [11.2, 11.5, 11.8], "RPBE": [11.2, 11.5, 11.7], "range": [1.8, 1.5, 1.3], "range_without_RPBE": [1.8, 1.5, 1.2]}}}, "in_rev-vdW-DF2": {"apart": {"Al(C2H5)(Cp)*": "Al to 3 Al and 1 Ta; C to 1 Al", "Al(Cp)*": "Al to 4 Al and 1 Ta", "C2H5*": "C to 1 Al"}, "along_the_path": {"before": {"eV_against_the_top_on_the_structures_mesh": -0.2, "parting_Al1–C2_Å": 2.06, "bonded": "Al to 3 Al and 1 Ta; C to 1 Al"}, "top": {"eV_against_the_top_on_the_structures_mesh": 0.0, "parting_Al1–C2_Å": 3.5, "bonded": "Al to 4 Al and 1 Ta; C to 1 Al"}, "after": {"eV_against_the_top_on_the_structures_mesh": 0.0, "parting_Al1–C2_Å": 3.5, "bonded": "Al to 4 Al and 1 Ta; C to 1 Al"}}, "at_the_top": {"bonds_to_the_slab_Å": {"Al1–Ta(s)": [2.61], "Al1–Al(s)": [2.81, 2.95, 3.07, 3.16], "C2–Al(s)": [2.04]}, "own_bonds_Å": {"C2–C5": 1.53, "Al1–C9": 2.36, "Al1–C11": 2.44, "C9–C11": 1.42, "Al1–C13": 2.34, "C11–C13": 1.42, "Al1–C15": 2.2, "C13–C15": 1.42, "Al1–C17": 2.21, "C9–C17": 1.42, "C15–C17": 1.44}, "bader_charge_e": -0.56, "bader_charges_e": {"Al1": 0.95, "C2": -0.61, "C5": 0.02, "C9": -0.18, "C11": -0.18, "C13": -0.19, "C15": -0.28, "C17": -0.27}, "work_function_eV": {"clean": 4.01, "with_it": 3.56}, "d_band_centre_of_the_bonded_atoms_when_clean_eV": 0.47, "largest_move_of_a_slab_atom_Å": 0.34, "wavenumbers_cm-1": "28 46 56 69 111 118 135 167 182 192 213 217 246 417 441 580 585 596 778 788 811 834 837 869 881 885 918 976 995 1007 1050 1054 1113 1137 1199 1242 1333 1343 1346 1396 1414 1416 1435 1444 2884 2902 2930 2955 2992 3114 3126 3137 3143 3167", "structure_Å": "Al1 0.00 0.00 1.43; C2 -1.77 -2.90 2.28; H3 -1.70 -4.00 2.20; H4 -0.88 -2.60 2.85; C5 -3.05 -2.53 3.03; H6 -3.05 -2.88 4.08; H7 -3.93 -2.99 2.55; H8 -3.24 -1.44 3.04; C9 -0.43 1.33 3.33; H10 -1.27 2.02 3.38; C11 0.90 1.65 2.98; H12 1.28 2.64 2.72; C13 1.67 0.45 3.00; H14 2.72 0.36 2.74; C15 0.81 -0.62 3.38; H16 1.10 -1.66 3.50; C17 -0.50 -0.07 3.58; H18 -1.38 -0.63 3.89; Ta(s) -0.30 -0.11 -1.16; Al(s) 1.09 -2.31 -0.05; Al(s) -1.72 2.08 -0.04; Al(s) -1.72 -2.40 0.30; Al(s) 1.08 2.11 -0.09"}}, "notes": ["Another path has a saddle in rev-vdW-DF2, at +0.31 eV from this top.", "In r²SCAN+rVV10 the top lies below the reactants or the products, so the barrier is only the rise to the higher of those."], "run_times": ["a search for a fragment's poses with the learned potential PET-MAD (102 atoms): 1,542 s on 16 vCPUs (AMD EPYC).", "a search for a step's saddles with the learned potential PET-MAD (102 atoms): 1,099 s on 16 vCPUs (AMD EPYC).", "rev-vdW-DF2 search for a saddle and its ends in our DFT code, with the learned potential PET-MAD choosing the steps, 2 runs (102 atoms): 322 to 4,622 s each on 16 vCPUs (Intel Xeon).", "rev-vdW-DF2 relaxation of a slab in our DFT code (84 atoms): 35 s on 16 vCPUs (AMD EPYC).", "rev-vdW-DF2 single point on a slab in our DFT code, with a search for lower electronic states, 3 runs (84 to 102 atoms): 18 to 517 s each on 16 vCPUs (AMD EPYC, Intel Xeon).", "r²SCAN+rVV10 single point on a slab in our DFT code, with a search for lower electronic states, 2 runs (84 to 102 atoms): 126 to 148 s each on 16 vCPUs (AMD EPYC).", "optB88-vdW single point on a slab in our DFT code, with a search for lower electronic states, 2 runs (84 to 102 atoms): 29 to 52 s each on 16 vCPUs (AMD EPYC).", "RPBE single point on a slab in our DFT code, with a search for lower electronic states, 2 runs (84 to 102 atoms): 28 to 35 s each on 16 vCPUs (AMD EPYC).", "searches for saddles and their ends with a learned potential, and not DFT (102 atoms): 29 s on one shared H100.", "rev-vdW-DF2 force constants of an adsorbate by finite differences in our DFT code, 3 runs (102 atoms): 452 to 974 s each on 16 vCPUs (AMD EPYC, Intel Xeon)."]}